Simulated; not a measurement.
{"formula": "Na2Gd2MgSi4O12F2", "space_group": "P2_1/c", "property": "refractive index and optical absorption", "method": {"name": "r²SCAN by independent particles, moved to HSE06's gap, without excitons, local fields, phonons or spin–orbit coupling", "program": "dft", "known_error": "We have no test on magnets, and in our tests on 54 other crystals with direct gaps over 1.2 eV, it missed the refractive index measured below the gap by 3% on average."}, "notes": ["In a magnet one shift for all transitions is crude, and those within an ion's own shell, which colour many such crystals, are missing. r²SCAN misplaces the f levels of Gd, so the transitions from or to them are unreliable.", "The onsets share the error of HSE06's gap. In our tests on 19 crystals other than halides to which it gave over 6 eV, HSE06 missed the measured gap, mostly an edge of absorption, by 0.65 eV on average, and was usually too narrow.", "The remaining notes are on the crystal's structure and ground state.", "The gap in r²SCAN is typically 20 to 30% too narrow, by our tests.", "r²SCAN can choose the wrong magnetic order, or give one to a crystal that really has none."], "caution": "The crystal's structure or ground state is in some doubt; see the notes after the results.", "values": {"refractive_index_at_long_wavelengths": 1.62, "electronic_permittivity": 2.64, "refractive_index_at_589_nm": 1.64, "refractive_index_at_589_nm_by_polarisation": {"along b": 1.62, "at 5° from c": 1.64, "nearly perpendicular to the bc plane": 1.65}, "birefringence_at_long_wavelengths": 0.032, "birefringence_at_589_nm": 0.033, "abbe_number": 77, "onset_of_direct_absorption_at_1_per_μm_eV": 7.0, "onset_above_band_gap_eV": 0.09, "onset_of_direct_absorption_at_10_per_μm_eV": 8.54, "direct_absorption_at_589_nm_per_μm": 0, "efficiency_of_an_ideal_solar_cell_0.5_μm_thick_by_direct_absorption_percent": 0.0}, "structure": {"cell": {"a": 5.164, "b": 7.498, "c": 14.364, "beta": 90.23}, "sites": [["Na", "4e", 0.5009, 0.0392, 0.7886], ["Gd", "4e", 0.4855, 0.2291, 0.5428], ["Mg", "2a", 0, 0, 0], ["Si", "4e", 0.0241, 0.7402, 0.814], ["Si", "4e", 0.0373, 0.6291, 0.1148], ["O", "4e", 0.1398, 0.5409, 0.8466], ["O", "4e", 0.1383, 0.238, 0.9463], ["O", "4e", 0.1465, 0.7284, 0.2098], ["O", "4e", 0.1652, 0.6257, 0.3856], ["O", "4e", 0.2856, 0.2426, 0.6865], ["O", "4e", 0.2869, 0.5566, 0.0585], ["F", "4e", 0.3371, 0.5388, 0.5615]], "relaxed_in": "r²SCAN", "starting_structure": "a measured one from the Crystallography Open Database"}, "ground_state": {"method": "r²SCAN", "program": "dft", "energy_above_hull_meV_per_atom": 0, "magnetic_order": "antiferromagnetic", "kind_of_order_is_decided_in_this_method": false}, "notes_on_the_results": {"notes": ["Every transition is moved up by 1.73 eV, which makes the least direct gap 6.91 eV, as in HSE06. That is also its band gap.", "The transition across r²SCAN's least direct gap, at Γ, is weak: its Kane energy 2|p|²/m is 0.02 eV, as a mean over polarisations. That is summed over the 4 transitions within about 0.03 eV of the lowest. The first transition at that point whose mean Kane energy is 1 eV or more lies 1.38 eV higher.", "Some polarisation reaches 1 per μm at 6.94 eV, and at 7.03 eV all of them do, a spread of 0.08 eV. The first polarisation lies at 24° from c and the last at 11° from a, 56° apart. In between, the strongest absorption falls back to 1.3 per μm, at 7.02 eV.", "Up to 14 eV, the mean ε₂, smoothed by 0.1 eV, has a peak of 3.1 at 13.2 eV.", "The remaining notes are on the crystal's structure and ground state.", "The magnetic order is undecided, since the lowest states are too close to rank with confidence."]}, "run_times": {"this_property": ["HSE06 single point with band energies (46 atoms, 18 k-points, bands at 8 k-points, spin-polarised): 2.2 min on 32 vCPUs (AMD EPYC).", "r²SCAN single point with independent-particle optics (46 atoms, 72 k-points, 36-point k-mesh for the optics, 339 bands, k·p interpolation between the k-points, spin-polarised): 3.9 min on 16 vCPUs (AMD EPYC).", "r²SCAN single point with independent-particle optics (46 atoms, 72 k-points, 1 k-point for the optics, 129 empty bands, spin-polarised): 3.5 min on 16 vCPUs (AMD EPYC).", "Together these used 3.1 vCPU-hours."]}}